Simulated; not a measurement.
{"formula": "C16H12FeN6S4", "space_group": "P2_1/c", "property": "relaxed structure and formation energy", "method": {"name": "r²SCAN+rVV10", "program": "dft", "known_error": "On molecular and organic crystals with hydrogen in our tests, none with a Hubbard U, it put 14 formation energies 0.1 eV per atom below their measured enthalpies, and made volumes 5% too small, on average. Its competing phases and elements may have used any of our builds. Put on one zero, their energies agreed within 0.13 meV per atom in nine of ten, but about one magnetic run in fifty ended in another state."}, "notes": ["The hull is built from a list of measured and predicted phases of these elements, in the same method. Most of those were relaxed by a learned potential and then loosely by DFT, which in a few left the potential's cell as it was.", "In our tests the cohesive energies of 22 transition metals missed by 0.4 eV per atom on average, and a compound carries its elements' errors in proportion.", "The states at the Fermi level are averaged over about 0.1 eV.", "The formation energy leaves out zero-point energy, which matters with so much hydrogen, and in our tests those of compounds rich in N–H bonds lay 0.06 to 0.19 eV per atom below their measured enthalpies.", "An organic compound can lie far above the hull and still keep, since its bonds change only over high barriers.", "The groups are judged by their atoms' distances, and leave out bonds to metals.", "A label such as C1 counts that element's sites, in the structure's order.", "Our list of phases has no other structure of this formula, so none was compared.", "Without a U, r²SCAN+rVV10 can turn an insulating salt or complex with moments into a metal.", "r²SCAN+rVV10 can give a metal moments that are too large, or that the real one lacks, and can choose the wrong order."], "caution": "Some of these results are doubtful; see the notes after them.", "structure": {"cell": {"a": 5.685, "b": 11.317, "c": 14.687, "beta": 94.76}, "sites": [["Fe", "2a", 0, 0, 0], ["C", "4e", 0.0476, 0.0221, 0.5404], ["C", "4e", 0.0761, 0.6605, 0.6807], ["C", "4e", 0.2571, 0.5219, 0.0909], ["C", "4e", 0.3274, 0.0293, 0.6762], ["C", "4e", 0.396, 0.6153, 0.061], ["C", "4e", 0.41, 0.153, 0.3852], ["C", "4e", 0.4776, 0.6227, 0.4451], ["C", "4e", 0.4795, 0.0127, 0.2719], ["N", "4e", 0.0285, 0.5942, 0.6201], ["N", "4e", 0.2883, 0.5897, 0.4588], ["N", "4e", 0.3516, 0.1015, 0.3037], ["H", "4e", 0.0369, 0.5955, 0.9276], ["H", "4e", 0.2094, 0.1342, 0.2639], ["H", "4e", 0.2271, 0.1018, 0.7015], ["H", "4e", 0.354, 0.6593, -0.0037], ["H", "4e", 0.2965, 0.2237, 0.405], ["H", "4e", 0.421, 0.5204, 0.7049], ["S", "4e", 0.1429, 0.7485, 0.766], ["S", "4e", 0.2599, 0.1689, 0.0752]], "relaxed_in": "r²SCAN+rVV10", "before_relaxation": {"source": "a measured one from the Crystallography Open Database", "space_group": "P2_1/c", "cell": {"a": 5.736, "b": 11.509, "c": 15.097, "beta": 96.56}, "sites": [["Fe", "2a", 0, 0, 0], ["C", "4e", 0.0521, 0.0212, 0.5373], ["C", "4e", 0.073, 0.6557, 0.6811], ["C", "4e", 0.2579, 0.5308, 0.0893], ["C", "4e", 0.3345, 0.0207, 0.6705], ["C", "4e", 0.377, 0.6273, 0.0645], ["C", "4e", 0.4368, 0.169, 0.3809], ["C", "4e", 0.4716, 0.6212, 0.4437], ["C", "4e", 0.4812, 0.0255, 0.2765], ["N", "4e", 0.0414, 0.596, 0.6198], ["N", "4e", 0.2894, 0.5893, 0.457], ["N", "4e", 0.372, 0.1176, 0.3036], ["H", "4e", 0.0085, 0.5891, 0.941], ["H", "4e", 0.2544, 0.1452, 0.2697], ["H", "4e", 0.2598, 0.0868, 0.6887], ["H", "4e", 0.3301, 0.6639, 0.0105], ["H", "4e", 0.355, 0.2336, 0.3979], ["H", "4e", 0.4323, 0.5077, 0.7213], ["S", "4e", 0.1206, 0.7394, 0.7687], ["S", "4e", 0.2674, 0.1676, 0.0749]]}}, "values": {"formation_energy_eV_per_atom": 0.03, "energy_above_hull_meV_per_atom": 243, "cohesive_energy_eV_per_atom": 5.03, "band_gap_eV": 0.0, "states_at_fermi_level_per_eV_per_atom": 0.13, "unenhanced_sommerfeld_coefficient_mJ_per_K2_per_mol_of_atoms": 0.32, "density_g_per_cm3": 1.67, "volume_Å3_per_atom": 12.07, "magnetic_order": "ferromagnetic", "kind_of_order_is_decided_in_this_method": false, "net_moment_μB_per_formula_unit": 4.0, "covalent_groups_of_non_metals_per_formula_unit": {"C12H12N2": 1, "CNS": 4}, "dimensions_of_bonding": 1, "is_polar": false, "nearest_neighbours_Å": {"N–H": 1.03, "C–H": 1.08, "C–N": 1.17, "C–C": 1.36, "C–S": 1.62, "Fe–N": 2.06}, "neighbours": {"Fe": "4 N at 2.06 Å and 2 S at 2.60 Å [FeN₄S₂ octahedron]", "C1, C4 and C5": "1 H at 1.08 to 1.09 Å and 2 C at 1.36 to 1.44 Å (C–C–C 120 to 125°)", "C2 and C7": "1 N at 1.17 to 1.18 Å and 1 S at 1.62 to 1.63 Å (N–C–S 178 to 179°)", "C3": "3 C (2 at 1.41 and 1 at 1.44 Å)", "C6 and C8": "1 H at 1.08 Å, 1 N at 1.35 Å and 1 C at 1.37 Å (N–C–C 120°)", "N1 and N2": "1 C at 1.17 to 1.18 Å and 1 Fe at 2.06 Å (C–N–Fe 166 to 167°)", "N3": "1 H at 1.03 Å and 2 C at 1.35 Å (C–N–C 122°)", "H1, H3, H4, H5 and H6": "1 C at 1.08 to 1.09 Å", "H2": "1 N at 1.03 Å, facing 1 S at 2.41 Å (N–H···S 155°)", "S1": "1 C at 1.62 Å", "S2": "1 C at 1.63 Å and 1 Fe at 2.60 Å (C–S–Fe 101°)"}, "lowest_mixture_of_other_formulas": [{"formula": "C", "share_of_atoms": 0.359}, {"formula": "C3H6N6", "space_group": "P2_1/c", "share_of_atoms": 0.256, "formation_energy_eV_per_atom": -0.23}, {"formula": "NH4FeS2", "space_group": "C2/m", "share_of_atoms": 0.205, "formation_energy_eV_per_atom": -0.474, "structure_is_from": "our own calculations"}, {"formula": "(NH4)2S5", "space_group": "P2_1/c", "share_of_atoms": 0.144, "formation_energy_eV_per_atom": -0.3, "structure_is_from": "the Materials Project"}, {"formula": "(NH4)2S", "space_group": "Fm-3m", "share_of_atoms": 0.035, "formation_energy_eV_per_atom": -0.377, "structure_is_from": "OQMD"}], "energy_above_that_mixture_meV_per_atom": 243}, "measured": ["Measured at an unlisted temperature: a = 5.736 Å, b = 11.509 Å, c = 15.097 Å and β = 96.56° (Acta Crystallographica E, 2010; COD 2227651). The relaxed volume is 4.9% smaller. In the measured cell, the relaxed fractional coordinates put every atom but H within 0.26 Å of its measured place, and every H within 0.39 Å. A measured place of H is often rough, above all where it was found with X-rays, which hardly see H and put it too near the atom that it is bonded to. One C atom's nearest N in the measured crystal lies at 1.15 Å, and in the relaxed one those two lie 1.18 Å apart. Either the calculation or the measurement may be at fault, since published coordinates are often much less sure than the cell."], "notes_on_the_results": {"notes": ["DFT reaches this structure both by itself and after a learned potential has taken the relaxation's first steps. No distortion of lower symmetry was looked for, except any that an order of spins or orbitals brings, so the crystal may be unstable against one.", "The strongest bonds, judged by their lengths, form chains and separate C₁₂H₁₂N₂ groups, and the shortest contact between those is H–S at 2.41 Å. Between atoms other than H it is C–C at 3.22 Å.", "The formation energy is relative to ferromagnetic bcc Fe, graphite, N₂ molecules, H₂ molecules and orthorhombic S₈.", "The magnetic order is undecided, since the lowest states are too close to rank with confidence.", "Its Fermi level lies about 0.4 eV above a gap of about 0.8 eV, with 2 electrons between them for every 78 atoms, and about 1.0 eV below a gap of about 0.6 eV, with 8 holes between them for every 78 atoms."]}, "run_times": {"relaxation_and_ground_state": ["The learned potential PET-OMat, first guess at the structure, which DFT may not use (78 atoms): 63 s on 4 vCPUs (AMD EPYC).", "r²SCAN+rVV10 single point, 33 runs: from 17 s (78 atoms, 60 k-points, light settings) to 96 s (78 atoms, 48 k-points, spin-polarised, light settings) on 16 vCPUs (AMD EPYC), summing to 31 min.", "r²SCAN+rVV10 relaxation, 26 runs: from 54 s (78 atoms, 30 k-points, spin-polarised, 2 steps) to 12 min (156 atoms, 20 k-points, spin-polarised, 14 steps) on 16 vCPUs (AMD EPYC), summing to 1.8 h.", "r²SCAN+rVV10 single point with band energies, 2 runs (78 atoms, 108 k-points, spin-polarised): 2.1 min (bands at 25 k-points) and 3.5 min (bands at 98 k-points) on 16 vCPUs (AMD EPYC).", "Together these used 38 vCPU-hours."]}}